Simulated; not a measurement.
{"formula": "HfPtSi", "space_group": "Pnma", "property": "Seebeck coefficient against doping and temperature", "of": {"carriers": "holes"}, "method": {"name": "Boltzmann equation at a constant relaxation time, on HSE06's bands with spin–orbit coupling, as our own script fitted them to its levels and r²SCAN's", "program": "The DFT code and BoltzTraP2 26.3.1", "known_error": "In our tests on five undoped semimetals at 300 K, it had the wrong sign in two, and missed the measured coefficients by 8 to 79 μV/K, while it gave another, Fe₂VAl, a false gap of about 1 eV. In later tests with the DFT code on ScAs and WSi₂, whose bands overlap by over 1 eV, it had the right signs, and missed their small coefficients by up to 7 μV/K. Our only test on a doped crystal whose bands overlap by over 0.1 eV in r²SCAN was Cu₃SbSe₄, which is really a semiconductor, and there it missed measured coefficients by up to 370 μV/K."}, "notes": ["BoltzTraP2 interpolated the bands from 672 k-points that symmetry leaves distinct, and misses further points near the edges by about 2 meV.", "Each mass is that of one parabolic band with as many holes and the same conductivity or Seebeck coefficient. Those are of the holes alone, and count the undoped crystal's own among them.", "The values without an axis are for grains of all orientations side by side.", "While one sign of carrier conducts, the coefficient depends on how the relaxation time changes with energy, and not on its length. The second set of values has scattering in proportion to the density of states, which in doped crystals missed measurements by more, nearly always falling short, and sometimes had the wrong sign. Among undoped semimetals it had the measured sign in CoSi, NbP, NbAs, TaAs and ScAs, but on r²SCAN's bands not in Fe₂VAl.", "Doping only moves the Fermi level in the static crystal's bands, which is crude at 10²¹ per cm³. Phonon drag and polarons are left out, and whether the crystal can be so doped or so heated isn't calculated."], "caution": "Some of these results are doubtful; see the notes after them.", "values": {"net_doping_per_cm3": [1e+18, 1e+19, 1e+20, 1e+21], "seebeck_coefficient_microvolt_per_K": {"300 K": [-10, -8, 12, 51], "600 K": [-13, -10, 12, 71], "900 K": [-19, -17, -1, 71]}, "seebeck_coefficient_with_scattering_by_density_of_states_microvolt_per_K": {"300 K": [-25, -25, -31, 10], "600 K": [-41, -41, -44, -18], "900 K": [-46, -46, -49, -38]}, "seebeck_coefficient_by_axis_microvolt_per_K": {"a": {"300 K": [28, 29, 41, 45], "600 K": [51, 52, 66, 68], "900 K": [44, 45, 59, 78]}, "b": {"300 K": [-27, -27, -19, 61], "600 K": [-38, -36, -21, 75], "900 K": [-38, -37, -25, 70]}, "c": {"300 K": [-17, -12, 37, 46], "600 K": [-27, -23, 14, 69], "900 K": [-38, -36, -17, 64]}}, "conductivity_over_relaxation_time_1e18_per_ohm_m_s": {"300 K": [17, 17, 17, 43], "600 K": [22, 22, 22, 40], "900 K": [28, 28, 28, 39]}, "conductivity_over_relaxation_time_by_axis_1e18_per_ohm_m_s": {"a": {"300 K": [14, 15, 17, 45], "600 K": [17, 17, 19, 41], "900 K": [20, 20, 21, 38]}, "b": {"300 K": [28, 27, 24, 43], "600 K": [33, 33, 31, 44], "900 K": [41, 41, 39, 47]}, "c": {"300 K": [9.9, 9.8, 10, 40], "600 K": [16, 16, 16, 34], "900 K": [23, 23, 22, 32]}}, "undoped_seebeck_coefficient_microvolt_per_K": {"300 K": -10, "600 K": -13, "900 K": -19}, "undoped_seebeck_coefficient_with_scattering_by_density_of_states_microvolt_per_K": {"300 K": -24, "600 K": -41, "900 K": -46}, "undoped_seebeck_coefficient_by_axis_microvolt_per_K": {"a": {"300 K": 28, "600 K": 51, "900 K": 44}, "b": {"300 K": -27, "600 K": -38, "900 K": -39}, "c": {"300 K": -18, "600 K": -27, "900 K": -38}}, "undoped_conductivity_over_relaxation_time_1e18_per_ohm_m_s": {"300 K": 17, "600 K": 22, "900 K": 28}, "undoped_conductivity_over_relaxation_time_by_axis_1e18_per_ohm_m_s": {"a": {"300 K": 14, "600 K": 17, "900 K": 20}, "b": {"300 K": 28, "600 K": 33, "900 K": 41}, "c": {"300 K": 9.9, "600 K": 16, "900 K": 23}}, "undoped_carriers_of_each_sign_per_cm3": {"300 K": 8.6e+19, "600 K": 1.4e+20, "900 K": 2.2e+20}, "fermi_level_below_the_valence_band_top_eV": {"300 K": [0.14, 0.15, 0.18, 0.32], "600 K": [0.13, 0.13, 0.16, 0.3], "900 K": [0.11, 0.11, 0.13, 0.28]}, "conductivity_mass_in_electron_masses": {"300 K": [0.33, 0.33, 0.38, 0.66], "600 K": [0.44, 0.44, 0.48, 0.74], "900 K": [0.6, 0.6, 0.63, 0.85]}, "seebeck_mass_in_electron_masses": {"300 K": [0.54, 0.56, 0.74, 1.8], "600 K": [0.87, 0.89, 1.0, 1.5], "900 K": [1.1, 1.1, 1.2, 1.4]}, "highest_power_factor_over_relaxation_time_1e10_W_per_m_K2_s": {"300 K": 13, "600 K": 20, "900 K": 20}, "doping_at_that_power_factor_per_cm3": {"300 K": 7e+20, "600 K": 1e+21, "900 K": 1e+21}, "seebeck_coefficient_at_that_power_factor_microvolt_per_K": {"300 K": 61, "600 K": 72, "900 K": 71}, "overlap_of_these_bands_eV": 0.26}, "structure": {"cell": {"a": 6.565, "b": 3.887, "c": 7.524}, "sites": [["Hf", "4c", 0.0251, 0.25, 0.177], ["Pt", "4c", 0.145, 0.25, 0.5656], ["Si", "4c", 0.2611, 0.25, 0.8776]], "relaxed_in": "r²SCAN", "starting_structure": "a measured one from the Crystallography Open Database"}, "ground_state": {"method": "r²SCAN", "program": "dft", "energy_above_hull_meV_per_atom": 0, "magnetic_order": "none"}, "notes_on_the_results": {"notes": ["The bands are r²SCAN's, corrected by a fit to HSE06's own levels at 54 k-points. Near the edges the fit misses a point that is left out of it by about 16 meV, on average.", "The bands have an overlap of 0.26 eV, against an overlap of 0.26 eV in r²SCAN with spin–orbit coupling. A narrow gap or an overlap can change much with the method, and these results with it.", "Within 0.3 eV of their top, the valence bands have maxima at a point near k = (0.43, 0, 0) (2 valleys) and at a point near k = (0, 0, 0.35) (2 valleys, 0.10 eV lower). Here k is in the reciprocal axes of the conventional cell. Valleys with a barrier of under 15 meV between them count as one.", "If the real crystal has a gap, even HSE06 may leave it too narrow or closed, since the structure was relaxed without one, which can move the bonds that set it.", "The undoped crystal's own electrons and holes change the coefficient by 10 μV/K or more up to 10²⁰ per cm³ at 300 K, up to 10²¹ at 600 K and up to 10²¹ at 900 K, and the second set's often at heavier doping and lower temperature too. Those values, of which some even have their sign reversed, hang on the overlap, and on giving electrons and holes the same relaxation time.", "The undoped values hang on the overlap, and the coefficient above all on the assumption that electrons and holes have the same relaxation time.", "The highest power factor is sought among the dopings of 10¹⁷ to 10²¹ per cm³ that give the coefficient the carriers' own sign, and leave the Fermi level within 0.5 eV of the overlap. At 900 K it is still rising at one of those limits. At 300, 600 and 900 K its coefficient is under 100 μV/K in size, so the carriers' own conduction of heat would leave a poor thermoelectric."]}, "run_times": {"this_property": ["r²SCAN+SOC single point with band energies, 15 runs (12 atoms, 280 k-points): from 38 s (bands at 63 k-points) to 57 s (bands at 43 k-points) on 16 vCPUs (AMD EPYC), summing to 11 min.", "Gaussian-process model of a hybrid's correction to the bands, 4 runs: 2 to 6 s each on 4 vCPUs, summing to 14 s.", "HSE06+SOC single point with band energies, 5 runs (12 atoms, 45 k-points, bands at 6 k-points, light settings): 2.0 to 2.5 min each on 32 vCPUs (AMD EPYC), summing to 11 min.", "HSE06+SOC single point with band energies, 2 runs (12 atoms, 45 k-points, bands at 6 k-points, light settings): 1.8 min each on 32 vCPUs (AMD EPYC).", "BoltzTraP2, band interpolation and Boltzmann transport (12 atoms, 10 bands, 672 irreducible k-points): 28 s on 4 vCPUs (AMD EPYC).", "BoltzTraP2, band interpolation and search for valleys (12 atoms, 10 bands, 672 irreducible k-points): 23 s on 4 vCPUs (AMD EPYC).", "Together these used 11 vCPU-hours."]}}